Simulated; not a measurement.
{"formula": "Y2Ag3ScS6", "space_group": "C2/m", "property": "relaxed structure and formation energy", "method": {"name": "r²SCAN", "program": "dft", "known_error": "On compounds other than oxides and halides in our tests, it missed measured formation enthalpies by 0.06 eV per atom and volumes by 1.6% on average. Its competing phases and elements may have used any of our builds. Put on one zero, their energies agreed within 0.13 meV per atom in nine of ten, but about one magnetic run in fifty ended in another state."}, "notes": ["The hull is built from a list of measured and predicted phases of these elements, in the same method. Most of those were relaxed by a learned potential and then loosely by DFT, which in a few left the potential's cell as it was.", "In our tests the cohesive energies of 22 transition metals missed by 0.4 eV per atom on average, and a compound carries its elements' errors in proportion.", "A label such as Ag1 counts that element's sites, in the structure's order.", "Our list of phases has no other structure of this formula, so none was compared.", "r²SCAN puts Cu's and Ag's filled d levels too high, so such a compound's gap is typically 0.6 to 1.1 eV too narrow, and can close."], "caution": "Some of these results are doubtful; see the notes after them.", "values": {"formation_energy_eV_per_atom": -1.482, "energy_above_hull_meV_per_atom": 38, "cohesive_energy_eV_per_atom": 4.7, "band_gap_eV": 1.85, "gap_is_direct": false, "least_direct_gap_eV": 2.06, "density_g_per_cm3": 4.63, "volume_Å3_per_atom": 22.08, "magnetic_order": "none", "dimensions_of_bonding": 3, "is_polar": false, "nearest_neighbours_Å": {"Ag–S": 2.41, "Sc–S": 2.59, "Y–S": 2.7}, "neighbours": {"Ag1": "6 S (2 at 2.41 and 4 at 3.35 Å, the nearest two 180° apart)", "Ag2": "4 S (1 at 2.47, 1 at 2.48 and 2 at 2.96 Å, the nearest two 159° apart) [AgS₄, with angles of 83, 95, 100 and 159°; 2 more S at 3.49 Å]", "Y": "6 S (3 at 2.70, 1 at 2.76 and 2 at 2.77 Å) [YS₆ octahedron, angles 84 to 96°]", "Sc": "6 S (2 at 2.59 and 4 at 2.63 Å) [ScS₆ octahedron, angles 84 to 96°]", "S1": "3 Ag (1 at 2.41 and 2 at 2.96 Å) and 3 Y (1 at 2.76 and 2 at 2.77 Å)", "S2": "1 Ag at 2.48 Å, 1 Sc at 2.59 Å and 2 Y at 2.70 Å", "S3": "3 Ag (1 at 2.47 and 2 at 3.35 Å), 2 Sc at 2.63 Å and 1 Y at 2.70 Å"}, "shortest_distances_of_other_pairs_Å": {"Ag–Y": 3.67, "Ag–Ag": 3.76, "Y–Sc": 3.87, "Y–Y": 3.93, "Sc–Sc": 3.93}, "lowest_mixture_of_other_formulas": [{"formula": "YAgS2", "space_group": "Pnma", "share_of_atoms": 0.667, "formation_energy_eV_per_atom": -1.566, "structure_is_by_analogy": true}, {"formula": "AgScS2", "space_group": "R3m", "share_of_atoms": 0.333, "formation_energy_eV_per_atom": -1.428, "structure_is_from": "the Materials Project"}], "energy_above_that_mixture_meV_per_atom": 38}, "structure": {"cell": {"a": 15.655, "b": 3.93, "c": 8.898, "beta": 104.52}, "sites": [["Ag", "2a", 0, 0, 0], ["Ag", "4i", 0.332, 0, 0.706], ["Y", "4i", 0.3379, 0, 0.1757], ["Sc", "2c", 0, 0, 0.5], ["S", "4i", 0.1584, 0, 0.0422], ["S", "4i", 0.1689, 0, 0.6191], ["S", "4i", 0.4871, 0, 0.6903]], "relaxed_in": "r²SCAN", "before_relaxation": {"source": "a calculated one from the Alexandria database", "space_group": "C2/m", "cell": {"a": 15.46, "b": 3.96, "c": 9.465, "beta": 107.02}, "sites": [["Ag", "2a", 0, 0, 0], ["Ag", "4i", 0.3436, 0, 0.7582], ["Y", "4i", 0.3408, 0, 0.184], ["Sc", "2c", 0, 0, 0.5], ["S", "4i", 0.1578, 0, 0.0267], ["S", "4i", 0.1731, 0, 0.6324], ["S", "4i", 0.481, 0, 0.6727]]}}, "notes_on_the_results": {"notes": ["DFT reaches this structure both by itself and after a learned potential has taken the relaxation's first steps. Its relaxation looked for no distortion of lower symmetry, except any that an order of spins or orbitals brings. A separate calculation of its harmonic phonons, in the same method, gave an imaginary mode. That may mean that the crystal would distort at 0 K. These values are for the structure as given.", "The crystal's relaxation moved far from the starting structure.", "Through its 6 S, Ag1 shares edges with 6 Ag, 4 Y and 2 Sc, and corners with 2 Y and 4 Sc. Through its 4 S, Ag2 shares edges with 2 Ag and 3 Y, and corners with 2 Ag (Ag–S–Ag 83°), 3 Y and 3 Sc. Through its 6 S, Y shares edges with 5 Ag, 4 Y and 2 Sc, and corners with 4 Ag. Through its 6 S, Sc shares edges with 2 Ag, 4 Y and 2 Sc, and corners with 10 Ag.", "The formation energy is relative to fcc Ag, hcp Y (ferromagnetic in r²SCAN, unlike the real metal; the moments lower that metal by about 40 meV per Y atom), hcp Sc (ferromagnetic in r²SCAN, unlike the real metal; the moments lower that metal by about 40 meV per Sc atom) and orthorhombic S₈.", "No moments survive from a start with parallel spins.", "The band gap is indirect, from the zone-boundary point k = (1, 0, −0.5) to the zone-boundary point k = (0.5, 0.5, −0.5). The least direct gap lies at the zone-boundary point k = (1, 0, −0.5). Here k is in the reciprocal axes of the conventional cell."]}, "run_times": {"relaxation_and_ground_state": ["The learned potential PET-MAD, first guess at the structure, which DFT may not use (12 atoms): 17 s on 4 vCPUs (AMD EPYC).", "r²SCAN single point, 3 runs (12 atoms): from 14 s (36 k-points, spin-polarised) to 20 s (160 k-points) on 4 vCPUs (AMD EPYC), summing to 49 s.", "r²SCAN relaxation, 4 runs (12 atoms): from 10 s (25 k-points, 2 steps) to 33 s (36 k-points, 13 steps) on 4 vCPUs (AMD EPYC), summing to 73 s.", "r²SCAN single point with band energies (12 atoms, 36 k-points, bands at 99 k-points): 13 s on 16 vCPUs (AMD EPYC).", "r²SCAN single point with band energies (12 atoms, 36 k-points, bands at 47 k-points): 18 s on 4 vCPUs (AMD EPYC).", "Together these used 14 vCPU-minutes."]}}